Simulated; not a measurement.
{"formula": "Ca2CuFeO3S", "space_group": "P4/nmm", "property": "band gap and magnetic moments under pressure", "method": {"name": "r²SCAN, from cells of slightly less and more volume with the shape and atoms relaxed, at 0 K", "program": "dft", "known_error": "In our tests of r²SCAN on nine mostly stiff crystals without moments, the gap's dE/d ln V was on average 1.0 eV from the measured one and its dE/dP 7 meV per GPa, though a soft crystal's error per GPa can be many times that, and those tests say nothing of a magnet's slopes."}, "notes": ["The remaining notes are on the crystal's structure and ground state.", "r²SCAN can choose the wrong magnetic order, or give one to a crystal that really has none."], "caution": "The crystal's structure or ground state is in some doubt; see the notes after the results.", "values": {"gap_slope_with_pressure_meV_per_GPa": 45.8, "gap_slope_with_log_volume_eV": -4.95, "least_direct_gap_slope_with_log_volume_eV": -4.95, "log_moment_slope_with_log_volume": 0.19, "hydrostatic_bulk_modulus_GPa": 108}, "structure": {"origin_choice": 2, "cell": {"a": 3.8, "c": 14.951}, "sites": [["Ca", "2c", 0.25, 0.25, 0.1894], ["Ca", "2c", 0.25, 0.25, 0.4137], ["Cu", "2a", 0.75, 0.25, 0], ["Fe", "2c", 0.25, 0.25, 0.6893], ["O", "2c", 0.25, 0.25, 0.5629], ["O", "4f", 0.75, 0.25, 0.2877], ["S", "2c", 0.25, 0.25, 0.9027]], "relaxed_in": "r²SCAN", "starting_structure": "a calculated one from the Materials Project"}, "ground_state": {"method": "r²SCAN", "program": "dft", "energy_above_hull_meV_per_atom": 15, "band_gap_eV": 1.07, "magnetic_order": "antiferromagnetic"}, "notes_on_the_results": {"notes": ["With 2% less and more volume (steps of 0.02 in ln V), and the shape and atoms relaxed, in the same magnetic order, the pressure changes by +2.26 and −2.07 GPa, which is a bulk modulus of 108 GPa. Each 1% of volume changes a by 0.27% and c by 0.45%.", "The r²SCAN gap changes by +96 meV when squeezed and by −102 meV when stretched, so dE/d ln V is −4.95 eV and dE/dP is 45.8 meV per GPa.", "The gap stays direct, so the least direct gap has nearly the same slope.", "The integral of the spin density's size, which is 0.55 μB per atom, changes by −0.39% when squeezed and by +0.36% when stretched, so d ln m/d ln V is 0.19.", "The remaining notes are on the crystal's structure and ground state.", "Without a U, the gap in r²SCAN of a compound with moments on an open d shell can be several times too narrow."]}, "run_times": {"this_property": ["r²SCAN relaxation in a fixed cell, 6 runs (32 atoms, 100 k-points, spin-polarised): from 47 s (2 steps) to 86 s (6 steps) on 16 vCPUs (AMD EPYC), summing to 6.3 min.", "r²SCAN single point with band energies, 3 runs (32 atoms, 100 k-points, bands at 48 k-points, spin-polarised): 50 to 54 s each on 16 vCPUs (AMD EPYC), summing to 2.6 min.", "Together these used 2.4 vCPU-hours."]}}